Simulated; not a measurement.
{"series": "Ag in conducting carbides, on a metal's site", "what_changes": "the host", "about": "These values are gathered from the members' own records, and the series may have further members that aren't given here. A pair of members is compared in the methods that have both. The methods disagree on it if two put it in opposite orders, each by more than any stated margin, and it's otherwise too close to tell if one is within that margin. Signs are counted likewise. A percentage is null where the mean size is within the margin. Agreement between methods doesn't show that they're right.", "quantities": [{"quantity": "the solution energy from the guest's element, with the replaced atom going to its own pure element, in eV", "methods_and_checks": [{"for": ["TiC (Ti site)", "Ti₂AlC (Al site)", "Ti₂AlC (Ti site)", "Ti₃SiC₂ (Ti site)", "V₂AlC (Al site)", "V₂AlC (V site)", "ZrC (Zr site)", "NbC (Nb site)", "Mo₂C (Mo site)", "hexagonal MoC (Mo site)", "HfC (Hf site)", "TaC (Ta site)", "Ta₂AlC (Al site)", "Ta₂AlC (Ta site)", "Ta₂C (Ta site)", "WC (W site)", "W₂C (W site)"], "about": "Calculated in the DFT code at 0 K, at r²SCAN's structures, which began from a learned potential's search. The other methods are single points. These solution energies haven't been checked against measurements."}, {"for": ["VC (V site)"], "about": "The other methods are single points. These solution energies haven't been checked against measurements."}], "members": [{"member": "TiC (Ti site)", "r²SCAN": 7.75, "PBEsol": 7.42, "RPBE": 7.37, "optB86b-vdW": 7.45}, {"member": "Ti₂AlC (Al site)", "r²SCAN": 1.41, "PBEsol": 1.26, "RPBE": 1.27, "optB86b-vdW": 1.29}, {"member": "Ti₂AlC (Ti site)", "r²SCAN": 3.74, "PBEsol": 3.6, "RPBE": 3.54, "optB86b-vdW": 3.55}, {"member": "Ti₃SiC₂ (Ti site)", "r²SCAN": 4.64, "PBEsol": 4.58, "RPBE": 4.39, "optB86b-vdW": 4.53}, {"member": "VC (V site)"}, {"member": "V₂AlC (Al site)", "r²SCAN": 1.41, "PBEsol": 1.16, "RPBE": 1.22, "optB86b-vdW": 1.22}, {"member": "V₂AlC (V site)", "r²SCAN": 3.6, "PBEsol": 3.55, "RPBE": 3.48, "optB86b-vdW": 3.49}, {"member": "ZrC (Zr site)", "r²SCAN": 7.53, "PBEsol": 7.3, "RPBE": 7.13, "optB86b-vdW": 7.26}, {"member": "NbC (Nb site)", "note": "Its own record lists a doubt.", "r²SCAN": 5.85, "PBEsol": 6.01, "RPBE": 5.81, "optB86b-vdW": 5.9}, {"member": "Mo₂C (Mo site)", "r²SCAN": 2.8, "PBEsol": 2.87, "RPBE": 2.84, "optB86b-vdW": 2.82}, {"member": "hexagonal MoC (Mo site)", "r²SCAN": 5.25, "PBEsol": 5.08, "RPBE": 5.07, "optB86b-vdW": 5.08}, {"member": "HfC (Hf site)", "r²SCAN": 7.78, "PBEsol": 7.51, "RPBE": 7.33, "optB86b-vdW": 7.47}, {"member": "TaC (Ta site)", "r²SCAN": 5.61, "PBEsol": 5.84, "RPBE": 5.57, "optB86b-vdW": 5.69}, {"member": "Ta₂AlC (Al site)", "r²SCAN": 1.28, "PBEsol": 1.06, "RPBE": 1.11, "optB86b-vdW": 1.12}, {"member": "Ta₂AlC (Ta site)", "r²SCAN": 3.16, "PBEsol": 3.17, "RPBE": 3.0, "optB86b-vdW": 3.07}, {"member": "Ta₂C (Ta site)", "r²SCAN": 4.03, "PBEsol": 3.88, "RPBE": 3.88, "optB86b-vdW": 3.84}, {"member": "WC (W site)", "r²SCAN": 5.84, "PBEsol": 5.68, "RPBE": 5.64, "optB86b-vdW": 5.67}, {"member": "W₂C (W site)", "r²SCAN": 2.43, "PBEsol": 2.51, "RPBE": 2.47, "optB86b-vdW": 2.46}]}, {"quantity": "the migration barrier of the guest and a vacancy as a pair, along the easiest direction, in eV", "methods_and_checks": [{"for": ["TiC (Ti site)", "Ti₂AlC (Al site)", "V₂AlC (Al site)", "ZrC (Zr site)", "NbC (Nb site)", "Mo₂C (Mo site)", "hexagonal MoC (Mo site)", "HfC (Hf site)", "TaC (Ta site)", "Ta₂AlC (Al site)", "Ta₂C (Ta site)", "WC (W site)", "W₂C (W site)"], "about": "Calculated in the DFT code at 0 K, at r²SCAN's structures, which began from a learned potential's search. The other methods are single points. In compounds, activation energies were on average 51% off the measured ones, and 9 of 10 were too high. That misses our mark for the values."}, {"for": ["VC (V site)"], "about": "The other methods are single points. In compounds, activation energies were on average 51% off the measured ones, and 9 of 10 were too high. That misses our mark for the values."}]}, {"quantity": "the activation energy at a fixed concentration of vacancies, in eV", "methods_and_checks": [{"for": ["TiC (Ti site)", "Ti₂AlC (Al site)", "V₂AlC (Al site)", "ZrC (Zr site)", "NbC (Nb site)", "Mo₂C (Mo site)", "hexagonal MoC (Mo site)", "HfC (Hf site)", "TaC (Ta site)", "Ta₂AlC (Al site)", "Ta₂C (Ta site)", "WC (W site)", "W₂C (W site)"], "about": "Calculated in the DFT code at 0 K, at r²SCAN's structures, which began from a learned potential's search. The other methods are single points. In compounds, activation energies were on average 51% off the measured ones, and 9 of 10 were too high. That misses our mark for the values."}, {"for": ["VC (V site)"], "about": "The other methods are single points. In compounds, activation energies were on average 51% off the measured ones, and 9 of 10 were too high. That misses our mark for the values."}]}, {"quantity": "the binding energy of the lowest pair of the guest and a vacancy, positive where they attract, in eV", "methods_and_checks": [{"for": ["TiC (Ti site)", "Ti₂AlC (Al site)", "V₂AlC (Al site)", "ZrC (Zr site)", "NbC (Nb site)", "Mo₂C (Mo site)", "hexagonal MoC (Mo site)", "HfC (Hf site)", "TaC (Ta site)", "Ta₂AlC (Al site)", "Ta₂C (Ta site)", "WC (W site)", "W₂C (W site)"], "about": "Calculated in the DFT code at 0 K, at r²SCAN's structures, which began from a learned potential's search. The other methods are single points. In compounds, activation energies were on average 51% off the measured ones, and 9 of 10 were too high. That misses our mark for the values."}, {"for": ["VC (V site)"], "about": "The other methods are single points. In compounds, activation energies were on average 51% off the measured ones, and 9 of 10 were too high. That misses our mark for the values."}]}]}